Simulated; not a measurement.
{"formula": "YNi2SbO6", "space_group": "R3", "property": "electric field gradients and quadrupole couplings", "method": {"name": "r²SCAN+U (U = 2.4 eV on Ni)", "program": "our DFT code", "known_error": "In our tests on 74 crystals, none a known magnet or with a U, 83 quadrupole couplings lay typically 10% from the measured ones, but small ones can be far off, and in four salts with nearly degenerate d orbitals Fe's Mössbauer splittings were mostly 1.6 to 3 times too large."}, "notes": ["The gradients are for atoms at rest. Vzz is the tensor's principal value of largest size. A coupling is the size of eQVzz/h, for the isotope's tabulated quadrupole moment Q (Stone, IAEA, INDC(NDS)-0833, 2021). A site's number counts its element's sites in the structure's order.", "Spin–orbit coupling is left out, which can move the gradients at and beside Sb. In our tests it moved some heavy elements' by next to nothing, and Bi's in Bi₂Se₃ by over half.", "The gradients are those of the magnetic state, whose order, uneven filling of the orbitals or slight distortion can give a site a gradient or an asymmetry that the structure's symmetry forbids. Where it makes a site's atoms differ, the largest is given. An NQR line leaves out the hyperfine field of that order, which would split it.", "The remaining notes are on the crystal's structure and ground state.", "In our tests on oxides of divalent Mn or Ni, the gap in r²SCAN with a U was mostly too narrow, by up to 1.8 eV.", "r²SCAN+U can choose the wrong magnetic order, or give one to a crystal that really has none."], "caution": "Some of these results are doubtful; see the notes after them.", "structure": {"cell": {"a": 5.279, "c": 14.329}, "sites": [["Y", "3a", 0, 0, 0], ["Ni", "3a", 0, 0, 0.2065], ["Ni", "3a", 0, 0, 0.7131], ["Sb", "3a", 0, 0, 0.5122], ["O", "9b", 0.0075, 0.3516, 0.7807], ["O", "9b", 0.0625, 0.6958, 0.2723]], "relaxed_in": "r²SCAN+U (U = 2.4 eV on Ni)", "starting_structure": "a calculated one from the Alexandria database"}, "values": {"sites": {"Y": {"Vzz_1e21_V_per_m2": 5.02, "asymmetry": 0.0}, "Ni1": {"Vzz_1e21_V_per_m2": 0.42, "asymmetry": 0.0, "isotope": "61Ni", "quadrupole_coupling_size_MHz": 1.65, "highest_NQR_line_MHz": 0.826}, "Ni2": {"Vzz_1e21_V_per_m2": 0.138, "asymmetry": 0.0, "isotope": "61Ni", "quadrupole_coupling_size_MHz": 0.54, "highest_NQR_line_MHz": 0.27}, "Sb": {"Vzz_1e21_V_per_m2": 1.42, "asymmetry": 0.0, "Vzz_axis": "along c", "isotope": "121Sb", "quadrupole_coupling_size_MHz": 18.6, "highest_NQR_line_MHz": 5.59}, "O1": {"Vzz_1e21_V_per_m2": 8.42, "asymmetry": 0.81, "isotope": "17O", "quadrupole_coupling_size_MHz": 5.21, "highest_NQR_line_MHz": 1.42}, "O2": {"Vzz_1e21_V_per_m2": -6.44, "asymmetry": 0.47, "isotope": "17O", "quadrupole_coupling_size_MHz": 3.99, "highest_NQR_line_MHz": 1.15}}}, "ground_state": {"method": "r²SCAN+U", "program": "our DFT code", "energy_above_hull_meV_per_atom": 39, "magnetic_order": "ferrimagnetic"}, "notes_on_the_results": {"notes": ["By Löwdin's projections, Sb's p orbital along the axis of Vzz holds 0.60 electrons, and the two across it 0.60 each on average. These counts move charge from anions to cations, so they compare only between sites with like neighbours, and to about 0.03 electron. In our tests an imbalance of under 0.2 electron followed the gradient poorly.", "The gradient at Ni1 and Ni2 is less sure than the known error says. In our repeats of gradients over 0.3 × 10²¹ V/m² that passed our other checks, our DFT code's and VASP's sizes differed by over a quarter at 17 of 48 sites of Ni and 12 of 44 of Ir, against 4% of all others.", "Where the asymmetry is near 1, Vzz's sign and axis say little.", "The remaining notes are on the crystal's structure and ground state.", "Its opposed Ni moments are equal, as in an antiferromagnet, and it counts as ferrimagnetic only because no symmetry relates their sites."]}, "run_times": {"this_property": ["Our DFT code, r²SCAN+U single point with electric field gradients (10 atoms, 7×7×7 k-mesh, spin-polarised): 63 s on 4 vCPUs (AMD EPYC).", "Our DFT code, r²SCAN+U single point (10 atoms, 7×7×7 k-mesh, spin-polarised): 71 s on 4 vCPUs (AMD EPYC).", "Together these used 8.9 vCPU-minutes."]}}